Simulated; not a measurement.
{"pair": "Br–Zr", "atomic_numbers": [35, 40], "series": ["Short-range repulsion between Br and another atom", "Short-range repulsion between Zr and another atom"], "about": "The energy of two neutral atoms as they're pushed together, over that of the separate atoms in the same method. It sets how an ion scatters and slows in plasma etching, sputtering and implantation. Each value is that of the lowest electronic state found with the nuclei at rest. A real collision can be too fast to stay in that state, and can eject electrons, and in a solid the neighbours change the last few eV.", "method": "All-electron calculations in PySCF, spin-unrestricted, with scalar relativity (spin-free X2C), Gaussian nuclei, density fitting and no spin–orbit coupling. The basis is Dyall's uncontracted all-electron triple-zeta one, to which we added even-tempered diffuse functions, and d and f functions in its gaps. It has no counterpoise correction. Of the functionals, r²SCAN is the main one, and only ωB97M-V has a term for dispersion.", "search": "At each distance r²SCAN searched the spins and the numbers of filled σ, π, δ and φ orbitals, in the like double-zeta basis, with real orbitals and the symmetry C2v. It moved one electron at a time, tried the neighbouring distances' configurations and orbitals, and tried opposite spins on the two atoms. The other methods ranked up to twelve of its configurations within 2 eV of its lowest, in that basis. Its own lowest few and each of theirs were then run in the triple-zeta basis, where each method gives its lowest. They all start from r²SCAN's orbitals, so they can miss a state that it puts higher or lacks, as where Hartree–Fock would part the two spins further, or slide into another of the same symmetry. No solution's stability was tested, so one may be a saddle point, and too high. For each free atom, up to eight within 2 eV were run in every method. A d-block atom was also run from every high-spin filling of its s and d orbitals, and of their hybrids. Under about 100 eV, Hartree–Fock then made a like search of its own for the pair, and gives the lower of its two results. MP2 and CCSD(T) weren't run on that search's states.", "correlated_methods": "CCSD(T) is unrestricted MP2 in the triple-zeta basis, plus the difference between CCSD(T) and MP2 in the double-zeta one, without its highest empty orbitals. For the pair it's the lowest over the configurations that are lowest in r²SCAN, ωB97M-V or MP2. A run with an amplitude over 0.6 has broken down, and isn't counted, for the pair or for an atom. CCSD(T) also needs the same Hartree–Fock determinant in both bases. So under 100 eV it isn't given where a jump in the difference between their MP2 correlation energies suggests otherwise, as at about 0.2% of points. MP2 and CCSD(T) correlate the outer 29 of the 75 electrons, and are given only at distances where a gap still lies between those and the rest. In MP2 tests of four heavy pairs that freeze shallow shells, that raised the repulsion by up to 4% at 20 to 110 eV, and by up to 16% at a few eV.", "formulas": "ZBL, Kr–C and Molière aren't calculations of this pair. They're the general screened Coulomb formulas that simulators of sputtering and implantation use, with the last two on Firsov's screening length, as in SDTrimSP's manual (Mutzke et al., report IPP 2019-02).", "numerical_checks": "A sample of 89 pairs was searched again, about twice as widely. Atoms with open d shells are the hardest to search, and there is one such atom in 39 of those pairs, and two in 14. Of the sample's 1845 distances, the second search was over 0.05 eV lower at 5 (at worst by 0.08 eV, for Mg–La at 2.2 Å, or 4% of its energy of 2.11 eV), and the first at 4 (at worst by 0.12 eV, for Br–Zr at 2 Å, or 7.1% of its energy of -1.67 eV). At 24 test geometries of 12 pairs, a much finer grid, exact integrals on the same density, and dropping fewer nearly dependent functions each moved r²SCAN's repulsion by at most 0.004 eV, and at most 0.7%.", "lab_check": "This sort of pair hasn't been checked against measurements, which we have only for pairs of noble gases. Pairs of noble gases missed our check against 26 curves of 14 pairs, which were fitted to the scattering of fast beams between 1954 and 1974, and mostly come from one review (Leonas, Sov. Phys. Usp. 15, 266 (1973)). At the middles of those curves, from 0.4 to 78 eV, r²SCAN's closest approach is off by a mean 5.4% (the mark was 5%, the signed mean is +3.7% and the worst 13%), CCSD(T)'s by 5.4% and the ZBL formula's by 9.7%. In its changes between pairs, of a mean 0.61 Å, r²SCAN is off by 21% (the mark was a third), with the right sign in 219 of the 222 over 0.1 Å.", "doubts": ["CCSD(T) puts the free Zr atom's configuration that is lowest in r²SCAN 0.7 eV over another. So the two methods' curves end in unlike atoms, and r²SCAN's last few eV are less sure, as are the formulas' errors against them.", "Some of these results are doubtful; see the notes after them."], "free_atoms_in_r²SCAN": {"Br": {"spin": 1, "highest_filled_level_eV": -7.75}, "Zr": {"spin": 4, "highest_filled_level_eV": -3.19, "spin_in_other_methods": {"LDA": 2, "ωB97M-V": 2, "Hartree–Fock": 2, "MP2": 2, "CCSD(T)": 2}}}, "energies_eV": [{"distance_Å": 0.3, "r²SCAN": 8853.7, "LDA": 8831.6, "PBE0": 8848.4, "ωB97M-V": 8853.9, "Hartree–Fock": 8864.8, "ZBL": 8924.4, "Kr–C": 8668.8, "Molière": 9102.4}, {"distance_Å": 0.35, "r²SCAN": 5939.5, "LDA": 5920.6, "PBE0": 5935.4, "ωB97M-V": 5940.3, "Hartree–Fock": 5951.7, "ZBL": 6003.1, "Kr–C": 5840.5, "Molière": 6401.7}, {"distance_Å": 0.4, "r²SCAN": 4122.1, "LDA": 4106.6, "PBE0": 4118.8, "ωB97M-V": 4123.0, "Hartree–Fock": 4131.8, "MP2": 4127.1, "CCSD(T)": 4128.6, "ZBL": 4177.9, "Kr–C": 4061.0, "Molière": 4645.6}, {"distance_Å": 0.45, "r²SCAN": 2986.9, "LDA": 2974.0, "PBE0": 2984.4, "ωB97M-V": 2987.9, "Hartree–Fock": 2995.4, "MP2": 2991.3, "CCSD(T)": 2992.9, "ZBL": 2988.1, "Kr–C": 2896.4, "Molière": 3447.7}, {"distance_Å": 0.5, "r²SCAN": 2197.8, "LDA": 2186.8, "PBE0": 2196.3, "ωB97M-V": 2199.2, "Hartree–Fock": 2208.4, "MP2": 2201.3, "CCSD(T)": 2203.2, "ZBL": 2185.3, "Kr–C": 2109.7, "Molière": 2601.3}, {"distance_Å": 0.6, "r²SCAN": 1170.0, "LDA": 1162.6, "PBE0": 1169.0, "ωB97M-V": 1171.1, "Hartree–Fock": 1175.7, "MP2": 1170.2, "CCSD(T)": 1171.9, "ZBL": 1231.3, "Kr–C": 1177.7, "Molière": 1533.4}, {"distance_Å": 0.7, "r²SCAN": 677.0, "LDA": 671.2, "PBE0": 676.4, "ωB97M-V": 678.1, "Hartree–Fock": 682.3, "MP2": 676.7, "CCSD(T)": 678.3, "ZBL": 731.1, "Kr–C": 692.8, "Molière": 933.4}, {"distance_Å": 0.8, "r²SCAN": 421.0, "LDA": 416.0, "PBE0": 420.6, "ωB97M-V": 422.0, "Hartree–Fock": 426.5, "MP2": 420.7, "CCSD(T)": 422.3, "ZBL": 451.3, "Kr–C": 423.7, "Molière": 580.8}, {"distance_Å": 0.9, "r²SCAN": 273.3, "LDA": 268.7, "PBE0": 272.8, "ωB97M-V": 274.1, "Hartree–Fock": 279.1, "MP2": 272.9, "CCSD(T)": 274.6, "ZBL": 287.2, "Kr–C": 266.8, "Molière": 367.3}, {"distance_Å": 1.0, "r²SCAN": 180.6, "LDA": 176.3, "PBE0": 180.1, "ωB97M-V": 181.2, "Hartree–Fock": 186.4, "MP2": 180.1, "CCSD(T)": 181.8, "ZBL": 187.4, "Kr–C": 171.7, "Molière": 235.2}, {"distance_Å": 1.1, "r²SCAN": 120.7, "LDA": 116.8, "PBE0": 120.2, "ωB97M-V": 121.2, "Hartree–Fock": 125.8, "MP2": 120.0, "CCSD(T)": 121.6, "ZBL": 124.9, "Kr–C": 112.4, "Molière": 152.2}, {"distance_Å": 1.2, "r²SCAN": 80.88, "LDA": 77.58, "PBE0": 80.58, "ωB97M-V": 81.55, "Hartree–Fock": 84.99, "MP2": 80.14, "CCSD(T)": 81.65, "ZBL": 84.88, "Kr–C": 74.46, "Molière": 99.29}, {"distance_Å": 1.3, "r²SCAN": 53.73, "LDA": 50.86, "PBE0": 53.43, "ωB97M-V": 54.29, "Hartree–Fock": 57.87, "MP2": 53.29, "CCSD(T)": 54.55, "ZBL": 58.69, "Kr–C": 49.84, "Molière": 65.23}, {"distance_Å": 1.4, "r²SCAN": 34.99, "LDA": 32.45, "PBE0": 34.79, "ωB97M-V": 35.46, "Hartree–Fock": 39.03, "MP2": 34.51, "CCSD(T)": 35.53, "ZBL": 41.22, "Kr–C": 33.63, "Molière": 43.11}, {"distance_Å": 1.5, "r²SCAN": 22.11, "LDA": 19.72, "PBE0": 21.85, "ωB97M-V": 22.38, "Hartree–Fock": 25.76, "MP2": 21.51, "CCSD(T)": 22.46, "ZBL": 29.38, "Kr–C": 22.84, "Molière": 28.63}, {"distance_Å": 1.6, "r²SCAN": 13.27, "LDA": 11.08, "PBE0": 13.0, "ωB97M-V": 13.45, "Hartree–Fock": 16.51, "MP2": 12.67, "CCSD(T)": 13.51, "ZBL": 21.22, "Kr–C": 15.6, "Molière": 19.1}, {"distance_Å": 1.8, "r²SCAN": 3.022, "LDA": 1.244, "PBE0": 2.819, "ωB97M-V": 3.112, "Hartree–Fock": 5.564, "MP2": 2.679, "CCSD(T)": 3.162, "ZBL": 11.47, "Kr–C": 7.366, "Molière": 8.602}, {"distance_Å": 2.0, "r²SCAN": -1.67, "LDA": -3.083, "PBE0": -1.793, "ωB97M-V": -1.604, "Hartree–Fock": 0.269, "MP2": -1.731, "CCSD(T)": -1.573, "ZBL": 6.443, "Kr–C": 3.526, "Molière": 3.921}, {"distance_Å": 2.2, "r²SCAN": -3.595, "LDA": -4.702, "PBE0": -3.669, "ωB97M-V": -3.512, "Hartree–Fock": -2.228, "MP2": -3.618, "CCSD(T)": -3.506, "ZBL": 3.736, "Kr–C": 1.706, "Molière": 1.806}], "closest_approach": {"about": "The turning point of a head-on collision with that energy in the centre-of-mass frame, by interpolating each method's energies.", "values": [{"energy_eV": 1, "distance_Å": {"r²SCAN": 1.867, "LDA": 1.808, "PBE0": 1.861, "ωB97M-V": 1.87, "Hartree–Fock": 1.962, "MP2": 1.858, "CCSD(T)": 1.872, "ZBL": 2.72, "Kr–C": 2.349, "Molière": 2.354}, "formulas'_errors_in_%_of_r²SCAN's_distance": {"ZBL": 45.7, "Kr–C": 25.8, "Molière": 26.1}, "of_the_methods_but_Hartree–Fock": {"spread_in_%_of_r²SCAN's_distance": 3.4, "against_ZBL": "all stop the atoms closer together"}}, {"energy_eV": 3, "distance_Å": {"r²SCAN": 1.801, "LDA": 1.75, "PBE0": 1.795, "ωB97M-V": 1.803, "Hartree–Fock": 1.879, "MP2": 1.79, "CCSD(T)": 1.805, "ZBL": 2.283, "Kr–C": 2.044, "Molière": 2.069}, "formulas'_errors_in_%_of_r²SCAN's_distance": {"ZBL": 26.8, "Kr–C": 13.5, "Molière": 14.9}, "of_the_methods_but_Hartree–Fock": {"spread_in_%_of_r²SCAN's_distance": 3.1, "against_ZBL": "all stop the atoms closer together"}}, {"energy_eV": 10, "distance_Å": {"r²SCAN": 1.649, "LDA": 1.616, "PBE0": 1.645, "ωB97M-V": 1.651, "Hartree–Fock": 1.701, "MP2": 1.64, "CCSD(T)": 1.652, "ZBL": 1.846, "Kr–C": 1.718, "Molière": 1.762}, "formulas'_errors_in_%_of_r²SCAN's_distance": {"ZBL": 12.0, "Kr–C": 4.2, "Molière": 6.9}, "of_the_methods_but_Hartree–Fock": {"spread_in_%_of_r²SCAN's_distance": 2.2, "against_ZBL": "all stop the atoms closer together"}}, {"energy_eV": 30, "distance_Å": {"r²SCAN": 1.434, "LDA": 1.417, "PBE0": 1.433, "ωB97M-V": 1.437, "Hartree–Fock": 1.464, "MP2": 1.431, "CCSD(T)": 1.438, "ZBL": 1.494, "Kr–C": 1.429, "Molière": 1.489}, "formulas'_errors_in_%_of_r²SCAN's_distance": {"ZBL": 4.1, "Kr–C": -0.4, "Molière": 3.8}, "of_the_methods_but_Hartree–Fock": {"spread_in_%_of_r²SCAN's_distance": 1.5, "against_ZBL": "all stop the atoms closer together"}}, {"energy_eV": 100, "distance_Å": {"r²SCAN": 1.147, "LDA": 1.138, "PBE0": 1.146, "ωB97M-V": 1.149, "Hartree–Fock": 1.158, "MP2": 1.145, "CCSD(T)": 1.149, "ZBL": 1.157, "Kr–C": 1.128, "Molière": 1.198}, "formulas'_errors_in_%_of_r²SCAN's_distance": {"ZBL": 0.9, "Kr–C": -1.7, "Molière": 4.5}, "of_the_methods_but_Hartree–Fock": {"spread_in_%_of_r²SCAN's_distance": 1.0, "against_ZBL": "all stop the atoms closer together"}}, {"energy_eV": 300, "distance_Å": {"r²SCAN": 0.878, "LDA": 0.874, "PBE0": 0.878, "ωB97M-V": 0.879, "Hartree–Fock": 0.882, "MP2": 0.878, "CCSD(T)": 0.879, "ZBL": 0.89, "Kr–C": 0.874, "Molière": 0.945}, "formulas'_errors_in_%_of_r²SCAN's_distance": {"ZBL": 1.4, "Kr–C": -0.4, "Molière": 7.7}, "of_the_methods_but_Hartree–Fock": {"spread_in_%_of_r²SCAN's_distance": 0.5, "against_ZBL": "all stop the atoms closer together"}}, {"energy_eV": 1000, "distance_Å": {"r²SCAN": 0.627, "LDA": 0.626, "PBE0": 0.627, "ωB97M-V": 0.628, "Hartree–Fock": 0.628, "MP2": 0.627, "CCSD(T)": 0.628, "ZBL": 0.639, "Kr–C": 0.63, "Molière": 0.686}, "formulas'_errors_in_%_of_r²SCAN's_distance": {"ZBL": 1.8, "Kr–C": 0.4, "Molière": 9.3}, "of_the_methods_but_Hartree–Fock": {"spread_in_%_of_r²SCAN's_distance": 0.2, "against_ZBL": "all stop the atoms closer together"}}, {"energy_eV": 3000, "distance_Å": {"r²SCAN": 0.4493, "LDA": 0.4486, "PBE0": 0.4492, "ωB97M-V": 0.4494, "Hartree–Fock": 0.4498, "MP2": 0.4495, "CCSD(T)": 0.4496, "ZBL": 0.4494, "Kr–C": 0.4446, "Molière": 0.4744}, "formulas'_errors_in_%_of_r²SCAN's_distance": {"ZBL": 0.0, "Kr–C": -1.0, "Molière": 5.6}, "of_the_methods_but_Hartree–Fock": {"spread_in_%_of_r²SCAN's_distance": 0.2, "against_ZBL": "they disagree on the sign"}}]}, "momentum_transfer_cross_section": {"about": "The classical scattering integral of 1 − cos θ over the impact area, at that energy in the centre-of-mass frame, by our own quadrature. A calculated curve counts only where it's positive, so the pair's attraction is left out. The nuclear stopping is the energy that the moving atom loses to one at rest, integrated over the impact area, and so is that area times half its loss in a head-on collision. It's for the elements' mean masses, and leaves out electronic stopping.", "values": [{"energy_eV": 100, "area_Å²": {"r²SCAN": 4.84, "LDA": 4.76, "PBE0": 4.84, "ωB97M-V": 4.86, "Hartree–Fock": 4.96, "MP2": 4.83, "CCSD(T)": 4.87, "ZBL": 4.9, "Kr–C": 4.63, "Molière": 5.15}, "formulas'_errors_in_%_of_r²SCAN's_area": {"ZBL": 1.2, "Kr–C": -4.5, "Molière": 6.2}, "nuclear_stopping": {"Br on Zr": {"energy_in_the_laboratory_eV": 188, "eV_Å²": {"r²SCAN": 452.0, "ZBL": 458.0}}, "Zr on Br": {"energy_in_the_laboratory_eV": 214, "eV_Å²": {"r²SCAN": 516.0, "ZBL": 523.0}}}}, {"energy_eV": 300, "area_Å²": {"r²SCAN": 2.95, "LDA": 2.92, "PBE0": 2.95, "ωB97M-V": 2.96, "Hartree–Fock": 2.99, "MP2": 2.95, "CCSD(T)": 2.96, "ZBL": 2.97, "Kr–C": 2.86, "Molière": 3.31}, "formulas'_errors_in_%_of_r²SCAN's_area": {"ZBL": 0.7, "Kr–C": -3.0, "Molière": 11.9}, "nuclear_stopping": {"Br on Zr": {"energy_in_the_laboratory_eV": 563, "eV_Å²": {"r²SCAN": 828.0, "ZBL": 833.0}}, "Zr on Br": {"energy_in_the_laboratory_eV": 643, "eV_Å²": {"r²SCAN": 945.0, "ZBL": 951.0}}}}, {"energy_eV": 1000, "area_Å²": {"r²SCAN": 1.54, "LDA": 1.53, "PBE0": 1.54, "ωB97M-V": 1.54, "Hartree–Fock": 1.54, "MP2": 1.54, "CCSD(T)": 1.54, "ZBL": 1.59, "Kr–C": 1.55, "Molière": 1.83}, "formulas'_errors_in_%_of_r²SCAN's_area": {"ZBL": 3.6, "Kr–C": 0.6, "Molière": 19.2}, "nuclear_stopping": {"Br on Zr": {"energy_in_the_laboratory_eV": 1876, "eV_Å²": {"r²SCAN": 1440.0, "ZBL": 1490.0}}, "Zr on Br": {"energy_in_the_laboratory_eV": 2142, "eV_Å²": {"r²SCAN": 1640.0, "ZBL": 1700.0}}}}, {"energy_eV": 3000, "area_Å²": {"r²SCAN": 0.815, "LDA": 0.812, "PBE0": 0.814, "ωB97M-V": 0.815, "Hartree–Fock": 0.817, "MP2": 0.815, "CCSD(T)": 0.816, "ZBL": 0.822, "Kr–C": 0.803, "Molière": 0.939}, "formulas'_errors_in_%_of_r²SCAN's_area": {"ZBL": 0.9, "Kr–C": -1.4, "Molière": 15.2}, "nuclear_stopping": {"Br on Zr": {"energy_in_the_laboratory_eV": 5628, "eV_Å²": {"r²SCAN": 2280.0, "ZBL": 2300.0}}, "Zr on Br": {"energy_in_the_laboratory_eV": 6425, "eV_Å²": {"r²SCAN": 2610.0, "ZBL": 2630.0}}}}]}, "electronic_states": {"about": "In r²SCAN. The screening is the energy as a share of the bare nuclei's repulsion. The spin is the excess of electrons with one spin over those with the other, or 2S. Where S² is well over S(S + 1), the determinant mixes several spin states, and its spin needn't be the true ground state's. Other methods' spins are given where their lowest configuration's differs. A dipole is positive if the second atom's end is. The next configuration's energy is over the lowest's, and is given only where one that was run lies within 1 eV. It has to differ in its numbers of σ, π, δ or φ electrons, or of doubly filled orbitals.", "values": [{"distance_Å": 0.3, "screening": 0.132, "electrons": "30 σ, 32 π, 12 δ, 1 φ", "spin": 1, "S²": 0.75, "highest_filled_level_eV": -3.85, "dipole_D": -2.82, "next_configuration_eV": 0.56, "starts_tried": 15}, {"distance_Å": 0.35, "screening": 0.103, "electrons": "28 σ, 35 π, 12 δ", "spin": 1, "S²": 0.75, "highest_filled_level_eV": -4.65, "dipole_D": 0.63, "starts_tried": 10}, {"distance_Å": 0.4, "screening": 0.0818, "electrons": "28 σ, 35 π, 12 δ", "spin": 1, "S²": 0.75, "highest_filled_level_eV": -4.52, "dipole_D": 0.63, "starts_tried": 12}, {"distance_Å": 0.45, "screening": 0.0667, "electrons": "29 σ, 34 π, 12 δ", "spin": 3, "S²": 3.75, "highest_filled_level_eV": -4.45, "dipole_D": -1.12, "spin_in_other_methods": {"LDA": 1, "PBE0": 1, "ωB97M-V": 1, "CCSD(T)": 1}, "next_configuration_eV": 0.04, "starts_tried": 12}, {"distance_Å": 0.5, "screening": 0.0545, "electrons": "31 σ, 32 π, 12 δ", "spin": 1, "S²": 0.75, "highest_filled_level_eV": -3.14, "dipole_D": -0.83, "next_configuration_eV": 0.26, "starts_tried": 8}, {"distance_Å": 0.6, "screening": 0.0348, "electrons": "31 σ, 32 π, 12 δ", "spin": 1, "S²": 0.75, "highest_filled_level_eV": -3.12, "dipole_D": -1.33, "starts_tried": 8}, {"distance_Å": 0.7, "screening": 0.0235, "electrons": "31 σ, 32 π, 12 δ", "spin": 1, "S²": 0.75, "highest_filled_level_eV": -3.08, "dipole_D": -1.5, "starts_tried": 6}, {"distance_Å": 0.8, "screening": 0.0167, "electrons": "31 σ, 32 π, 12 δ", "spin": 1, "S²": 0.75, "highest_filled_level_eV": -3.07, "dipole_D": -1.7, "starts_tried": 6}, {"distance_Å": 0.9, "screening": 0.0122, "electrons": "31 σ, 32 π, 12 δ", "spin": 1, "S²": 0.75, "highest_filled_level_eV": -3.14, "dipole_D": -1.66, "starts_tried": 12}, {"distance_Å": 1.0, "screening": 0.00896, "electrons": "31 σ, 32 π, 12 δ", "spin": 1, "S²": 0.75, "highest_filled_level_eV": -3.28, "dipole_D": -1.17, "next_configuration_eV": 0.97, "starts_tried": 16}, {"distance_Å": 1.1, "screening": 0.00659, "electrons": "31 σ, 32 π, 12 δ", "spin": 1, "S²": 0.75, "highest_filled_level_eV": -2.83, "dipole_D": -0.4, "spin_in_other_methods": {"Hartree–Fock": 5}, "next_configuration_eV": 0.11, "starts_tried": 22}, {"distance_Å": 1.2, "screening": 0.00481, "electrons": "32 σ, 32 π, 11 δ", "spin": 3, "S²": 3.75, "highest_filled_level_eV": -2.95, "dipole_D": -1.77, "spin_in_other_methods": {"Hartree–Fock": 5, "MP2": 1}, "next_configuration_eV": 0.02, "starts_tried": 23}, {"distance_Å": 1.3, "screening": 0.00346, "electrons": "33 σ, 32 π, 10 δ", "spin": 3, "S²": 3.76, "highest_filled_level_eV": -3.16, "dipole_D": -0.67, "spin_in_other_methods": {"Hartree–Fock": 5}, "next_configuration_eV": 0.58, "starts_tried": 17}, {"distance_Å": 1.4, "screening": 0.00243, "electrons": "33 σ, 32 π, 10 δ", "spin": 3, "S²": 3.76, "highest_filled_level_eV": -3.36, "dipole_D": 0.09, "spin_in_other_methods": {"LDA": 1, "ωB97M-V": 1, "MP2": 1, "CCSD(T)": 1}, "next_configuration_eV": 0.02, "starts_tried": 24}, {"distance_Å": 1.5, "screening": 0.00165, "electrons": "34 σ, 32 π, 9 δ", "spin": 1, "S²": 1.32, "highest_filled_level_eV": -3.48, "dipole_D": 0.4, "next_configuration_eV": 0.14, "starts_tried": 21}, {"distance_Å": 1.6, "screening": 0.00105, "electrons": "34 σ, 32 π, 9 δ", "spin": 1, "S²": 1.26, "highest_filled_level_eV": -3.34, "dipole_D": 0.7, "next_configuration_eV": 0.22, "starts_tried": 24}, {"distance_Å": 1.8, "screening": 0.00027, "electrons": "34 σ, 32 π, 9 δ", "spin": 1, "S²": 1.27, "highest_filled_level_eV": -3.35, "dipole_D": 1.01, "next_configuration_eV": 0.21, "starts_tried": 25}, {"distance_Å": 2.0, "screening": -0.000166, "electrons": "34 σ, 32 π, 9 δ", "spin": 1, "S²": 1.35, "highest_filled_level_eV": -3.52, "dipole_D": 1.35, "next_configuration_eV": 0.12, "starts_tried": 24}, {"distance_Å": 2.2, "screening": -0.000392, "electrons": "34 σ, 32 π, 9 δ", "spin": 1, "S²": 1.43, "highest_filled_level_eV": -3.75, "dipole_D": 1.97, "spin_in_other_methods": {"PBE0": 3, "Hartree–Fock": 3, "MP2": 3}, "next_configuration_eV": 0.02, "starts_tried": 24}]}, "convergence_with_the_basis": [{"distance_Å": 0.45, "r²SCAN_eV": {"double_zeta": 3009.5, "triple_zeta": 2986.9, "quadruple_zeta": 2983.7}, "triple_over_quadruple_in_%": 0.1}, {"distance_Å": 0.9, "r²SCAN_eV": {"double_zeta": 274.5, "triple_zeta": 273.3, "quadruple_zeta": 272.2}, "triple_over_quadruple_in_%": 0.4}, {"distance_Å": 1.4, "r²SCAN_eV": {"double_zeta": 35.14, "triple_zeta": 34.99, "quadruple_zeta": 34.86}, "triple_over_quadruple_in_%": 0.4}, {"distance_Å": 1.8, "r²SCAN_eV": {"double_zeta": 3.009, "triple_zeta": 3.022, "quadruple_zeta": 2.985}, "triple_over_quadruple_in_%": 1.2}], "against_VASP": {"about": "How close VASP's PAW files can come. These are other runs than those above: r²SCAN without spin and with Fermi smearing of 0.3 eV, for the pair and its atoms, so that both codes treat spin and occupations alike. The values are free energies. VASP had its PBE-made files, a cubic box of 11 Å and the stated cutoff. Its error is against PySCF with all electrons, and includes those of its frozen cores, its overlapping spheres, its cutoff and its box, and that of PySCF's basis. The box's reached 3.5% in tests with Cs, at 3 eV. VASP's error is given as a percentage only where the all-electron repulsion is over 3 eV. A null is a run that didn't converge or finish, as VASP's may not where its spheres overlap far.", "values": [{"distance_Å": 1.0, "all_electrons_eV": 180.1, "VASP_eV": {"Br and Zr_sv at 400 eV": 149.6, "Br_GW and Zr_sv_GW at 900 eV": 179.1}, "error_in_%": {"Br and Zr_sv at 400 eV": -17.0, "Br_GW and Zr_sv_GW at 900 eV": -0.6}}, {"distance_Å": 1.1, "all_electrons_eV": 120.0, "VASP_eV": {"Br and Zr_sv at 400 eV": 103.8, "Br_GW and Zr_sv_GW at 900 eV": 120.0}, "error_in_%": {"Br and Zr_sv at 400 eV": -13.5, "Br_GW and Zr_sv_GW at 900 eV": 0.0}}, {"distance_Å": 1.2, "all_electrons_eV": 80.46, "VASP_eV": {"Br and Zr_sv at 400 eV": 72.45, "Br_GW and Zr_sv_GW at 900 eV": 80.31}, "error_in_%": {"Br and Zr_sv at 400 eV": -9.9, "Br_GW and Zr_sv_GW at 900 eV": -0.2}}, {"distance_Å": 1.3, "all_electrons_eV": 53.57, "VASP_eV": {"Br and Zr_sv at 400 eV": 49.92, "Br_GW and Zr_sv_GW at 900 eV": 53.43}, "error_in_%": {"Br and Zr_sv at 400 eV": -6.8, "Br_GW and Zr_sv_GW at 900 eV": -0.3}}, {"distance_Å": 1.4, "all_electrons_eV": 34.72, "VASP_eV": {"Br and Zr_sv at 400 eV": 33.27, "Br_GW and Zr_sv_GW at 900 eV": 34.58}, "error_in_%": {"Br and Zr_sv at 400 eV": -4.2, "Br_GW and Zr_sv_GW at 900 eV": -0.4}}, {"distance_Å": 1.5, "all_electrons_eV": 21.77, "VASP_eV": {"Br and Zr_sv at 400 eV": 21.21, "Br_GW and Zr_sv_GW at 900 eV": 21.64}, "error_in_%": {"Br and Zr_sv at 400 eV": -2.5, "Br_GW and Zr_sv_GW at 900 eV": -0.6}}, {"distance_Å": 1.6, "all_electrons_eV": 12.9, "VASP_eV": {"Br and Zr_sv at 400 eV": 12.66, "Br_GW and Zr_sv_GW at 900 eV": 12.8}, "error_in_%": {"Br and Zr_sv at 400 eV": -1.9, "Br_GW and Zr_sv_GW at 900 eV": -0.8}}, {"distance_Å": 1.8, "all_electrons_eV": 2.673, "VASP_eV": {"Br and Zr_sv at 400 eV": 2.599, "Br_GW and Zr_sv_GW at 900 eV": 2.607}}, {"distance_Å": 2.0, "all_electrons_eV": -1.972, "VASP_eV": {"Br and Zr_sv at 400 eV": -1.997, "Br_GW and Zr_sv_GW at 900 eV": -2.015}}, {"distance_Å": 2.2, "all_electrons_eV": -3.848, "VASP_eV": {"Br and Zr_sv at 400 eV": -3.865, "Br_GW and Zr_sv_GW at 900 eV": -3.873}}]}, "notes_on_the_results": {"doubts": ["At 2, 2.2 Å a coupled-cluster amplitude is over 0.25, so one determinant describes the pair poorly, and MP2 and CCSD(T) are less sure there."]}, "run_times": ["a free atom's levels in PySCF, in r²SCAN and then Hartree–Fock, to choose its frozen core, 2 runs (1 atoms): 5 to 7 s each on 16 vCPUs (AMD EPYC).", "all-electron runs of a free atom in PySCF: a search of its configurations in r²SCAN, and then LDA, PBE0, ωB97M-V, Hartree–Fock, MP2 and CCSD(T), 2 runs (1 atoms): 13 to 171 s each on 16 vCPUs (AMD EPYC, Intel Xeon).", "all-electron runs of the pair at each distance in PySCF: a search of its configurations in r²SCAN, and then LDA, PBE0, ωB97M-V, Hartree–Fock, MP2 and CCSD(T) (2 atoms): 3,466 s on 32 vCPUs (AMD EPYC).", "a search of the pair's configurations, in all-electron Hartree–Fock in PySCF (2 atoms): 2,480 s on 16 vCPUs (Intel Xeon).", "all-electron runs of a free atom in PySCF, from each high-spin filling of its s and d orbitals: r²SCAN, LDA, PBE0, ωB97M-V, Hartree–Fock, MP2 and CCSD(T) (1 atoms): 260 s on 16 vCPUs (AMD EPYC).", "a wider search of the pair's configurations, in all-electron r²SCAN in PySCF (2 atoms): 1,027 s on 32 vCPUs (AMD EPYC).", "all-electron r²SCAN single points without spin in PySCF, of the pair and its atoms (2 atoms): 138 s on 16 vCPUs (AMD EPYC)."]}